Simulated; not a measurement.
{"formula": "Ti4AlPN2", "space_group": "P-6m2", "property": "relaxed structure and formation energy", "method": {"name": "r²SCAN", "program": "dft", "known_error": "On compounds other than oxides and halides in our tests, it missed measured formation enthalpies by 0.06 eV per atom and volumes by 1.6% on average. Its competing phases and elements may have used any of our builds. Put on one zero, their energies agreed within 0.13 meV per atom in nine of ten, but about one magnetic run in fifty ended in another state."}, "notes": ["A learned potential took the relaxation's first steps, and DFT finished it. No distortion of lower symmetry was looked for, except any that an order of spins or orbitals brings, so the crystal may be unstable against one.", "The hull is built from a list of measured and predicted phases of these elements, in the same method. Most of those were relaxed by a learned potential and then loosely by DFT, which in a few left the potential's cell as it was.", "In our tests the cohesive energies of 22 transition metals missed by 0.4 eV per atom on average, and a compound carries its elements' errors in proportion.", "The states at the Fermi level are averaged over about 0.1 eV.", "A label such as Ti1 counts that element's sites, in the structure's order.", "Our list of phases has no other structure of this formula, so none was compared."], "values": {"formation_energy_eV_per_atom": -1.414, "energy_above_hull_meV_per_atom": 82, "cohesive_energy_eV_per_atom": 5.83, "band_gap_eV": 0.0, "states_at_fermi_level_per_eV_per_atom": 0.32, "unenhanced_sommerfeld_coefficient_mJ_per_K2_per_mol_of_atoms": 0.75, "density_g_per_cm3": 4.55, "volume_Å3_per_atom": 12.65, "magnetic_order": "none", "dimensions_of_bonding": 3, "is_polar": false, "nearest_neighbours_Å": {"Ti–N": 2.09, "Ti–P": 2.47, "Ti–Al": 2.84}, "neighbours": {"Ti1": "3 N at 2.13 Å, 3 P at 2.47 Å and 10 Ti (3 at 2.89, 6 at 3.06 and 1 at 3.43 Å) [TiN₃P₃ octahedron, angles 77 to 95°]", "Ti2": "3 N at 2.09 Å, 3 Al at 2.84 Å and 9 Ti (3 at 2.89 and 6 at 3.06 Å)", "Al": "6 Ti at 2.84 Å and 6 Al at 3.06 Å [anticuboctahedron]", "P": "6 Ti at 2.47 Å", "N": "6 Ti (3 at 2.09 and 3 at 2.13 Å)"}, "lowest_mixture_of_other_formulas": [{"formula": "Ti3PN", "space_group": "Cmcm", "share_of_atoms": 0.625, "formation_energy_eV_per_atom": -1.547, "structure_is_from": "Alexandria"}, {"formula": "AlTi4N3", "space_group": "P6_3/mmc", "share_of_atoms": 0.214, "formation_energy_eV_per_atom": -1.639, "structure_is_from": "the Materials Project"}, {"formula": "AlN", "space_group": "P6_3mc", "share_of_atoms": 0.089, "formation_energy_eV_per_atom": -1.631, "structure_is_from": "the Materials Project"}, {"formula": "TiAl3", "space_group": "I4/mmm", "share_of_atoms": 0.071, "formation_energy_eV_per_atom": -0.44}], "energy_above_that_mixture_meV_per_atom": 82}, "structure": {"cell": {"a": 3.064, "c": 12.442}, "sites": [["Ti", "2g", 0, 0, 0.362], ["Ti", "2h", "1/3", "2/3", 0.1785], ["Al", "1a", 0, 0, 0], ["P", "1d", "1/3", "2/3", 0.5], ["N", "2i", "2/3", "1/3", 0.2673]], "relaxed_in": "r²SCAN", "before_relaxation": {"source": "a calculated one from the Open Quantum Materials Database", "space_group": "P-6m2", "cell": {"a": 3.067, "c": 12.453}, "sites": [["Ti", "2g", 0, 0, 0.3612], ["Ti", "2h", "1/3", "2/3", 0.1775], ["Al", "1a", 0, 0, 0], ["P", "1d", "1/3", "2/3", 0.5], ["N", "2i", "2/3", "1/3", 0.2662]]}}, "notes_on_the_results": {"notes": ["Through its 3 P and 3 N, Ti1 shares a face with 1 Ti, edges with 9 Ti, and corners with 9 Ti (Ti–N/P–Ti 138 to 178°). Through its 3 N, Ti2 shares edges with 3 Ti, and corners with 9 Ti (Ti–N–Ti 95 to 178°). That count leaves out Al.", "The formation energy is relative to ω-Ti (lower in r²SCAN than its usual form), fcc Al, black P (measured enthalpies usually start from red P or else from white P, which lies higher) and N₂ molecules.", "No lower state came from starting with parallel spins."]}, "run_times": {"relaxation_and_ground_state": ["The learned potential PET-MAD, first guess at the structure, which DFT may not use (8 atoms): 9 s on 4 vCPUs (Intel Xeon).", "r²SCAN single point, 5 runs (8 atoms): from 7 s (432 k-points, light settings) to 13 s (1,024 k-points) on 4 vCPUs (AMD EPYC), summing to 51 s.", "r²SCAN relaxation (8 atoms, 432 k-points, 6 steps): 15 s on 4 vCPUs (AMD EPYC).", "r²SCAN single point with band energies (8 atoms, 676 k-points, bands at 204 k-points): 18 s on 4 vCPUs (AMD EPYC).", "Together these used 6.2 vCPU-minutes."]}}